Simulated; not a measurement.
{"step": "W((CH3)3CN)* → W* + (CH3)3CN*", "face": "tetragonal WSi₂(112)", "about": "Part of a network of reactions for the thermal atomic layer deposition of WSi2 on itself. The slab was cut from the crystal at rev-vdW-DF2's lattice (a = 3.226, c = 7.858 Å), and is 8.4 Å thick, with its lowest 57% of atoms held and Si outermost. In rev-vdW-DF2 it had the lowest surface energy of 19 endings of 9 low-index faces that aren't polar, each in its smallest cell, at chemical potentials midway between those of the film's equilibria with its two neighbouring solids. In rev-vdW-DF2's tests of this slab with Cl, CO and an adatom, a finer k-mesh than the energies' moved an energy of adsorption by up to 0.005 eV (0.3%), a wider cell (where the site was the same) by 0.04 eV (2.4%), and more held layers by 0.09 eV (5.5%), where the percentages are of those energies' mean size. Its outer atoms shift off their symmetric places, in patterns that lie within 0.02 eV a cell of one another. The film is taken to be this form of the crystal, though it may grow in another, or be amorphous.", "method": "Plane-wave PAW DFT in our DFT code. rev-vdW-DF2 made the structures and vibrations, from starts that learned potentials proposed, and r²SCAN+rVV10, optB88-vdW and RPBE are single points on those structures. optB88-vdW is close kin to rev-vdW-DF2, so their agreement shows little, and RPBE has no dispersion, so it binds large fragments too weakly. A star marks what is adsorbed. Each fragment is alone in its cell on a clean face, where a film that grows is crowded and rough. Energies are electronic, with no zero-point energy unless they say so. The slab is W24Si60, with its lowest 48 atoms held, in a cell of 1.24 nm² by 25 Å, with a dipole correction. Its k-mesh is 2×2 shifted for structures and 3×3 for energies, which are extrapolated from a Gaussian smearing of 0.2 eV. Each energy had a search for lower electronic states. rev-vdW-DF2's also tested for a magnet, and the other methods have spin only where it found one. Wavenumbers are with the slab held still, so by the reduced mass the stretch of a bond to one of its atoms is too low, by up to about half where that atom is much the lighter. Reactants and products are each at their lowest found, and apart, from runs that aren't among those timed here. Atoms count as bonded within 1.22 times the sum of their covalent radii plus 0.1 Å, and hollows of different stacking aren't told apart.", "search": "The learned potential PET-MAD began 18 scans and 40 guesses with the bonds half made, and refined the lowest, which it also tried at 24 other places. Another learned potential climbed from 32 copies of the lowest tops. DFT tried 3 of the lowest paths, and a lower one may exist. Moves between sites and conformers are taken to be faster than the step. One calculator jumped between all these structures, which is the likely cause of any warning on its trajectory's energy.", "known_errors": ["Against 15 barriers of small molecules on Ru, Rh, Ir and NiAl, derived from measurements (three are those of functionals that match molecular beams, one of them RPBE), the mean absolute error was 0.41 eV (46% of the mean size) in rev-vdW-DF2, 0.50 (55%) in r²SCAN+rVV10, 0.35 (39%) in optB88-vdW and 0.16 (18%) in RPBE. On average rev-vdW-DF2 put the 7 from the gas 0.56 eV (77%) too low, the 5 splittings on the surface 0.29 eV (31%) too low and the 3 recombinations 0.28 eV (22%) too high. In rev-vdW-DF2, 29 differences between them of over 0.2 eV (0.87 on average) were 58% off, and 86% had the right sign. So rev-vdW-DF2 missed our pass mark (0.2 eV and 25%, with differences under 50% off and 85% right in sign). RPBE met it. Trends between faces are barely tested. No measured case had a halogen, a precursor or a large ligand, or was on Mo or a silicide.", "In all 26 whole reactions that were checked against tabulated enthalpies (of metal halides, carbonyls and RuO₄), all four methods put the way from the gaseous precursor to the film too far uphill, by a mean 1.6 to 1.9 eV a molecule (47% to 57% of the mean size). Their spread doesn't show this error, and how it's shared among the steps is unknown.", "A random 162 steps were searched again on PET-MAD alone, about three times as hard and from another seed. In rev-vdW-DF2 its top was over 0.1 eV lower (about 14% of a typical barrier) in 24, and that much higher in 11. Only 10 of the lower ones were converged saddles that lead to the products, and those were at most 0.5 eV lower.", "As a test of the program alone, VASP made r²SCAN+rVV10 single points on the same structures for 1099 steps of smaller fragments without spin. Its barriers differed from our DFT code's by a mean 0.004 eV (0.6% of their mean size), and by at most 0.03."], "top_above_the_reactants_eV": {"r²SCAN+rVV10": 1.33, "optB88-vdW": 1.33, "RPBE": 2.06}, "reaction_energy_eV": {"rev-vdW-DF2": 0.88, "r²SCAN+rVV10": 0.94, "optB88-vdW": 0.88, "RPBE": 1.71, "range": "0.83 eV, 75% of their mean size (0.06 eV without RPBE)", "signs": "agree"}, "rates": {"about": "By transition-state theory, at kT/h over the highest in free energy of the top and the two sides, with no tunnelling, diffusion or count of equivalent paths. Where two fragments meet, a constant is per site, and is to be multiplied by both coverages. The adsorbate's atoms vibrate harmonically on a rigid slab, with imaginary modes and those under 50 cm⁻¹ raised to that, which understates the entropy of what is loosely bound.", "°C": [200, 300, 400], "forward": {"rev-vdW-DF2_zero_point_change_to_the_top_eV": -0.03, "rev-vdW-DF2_prefactor_over_the_top_at_300_°C_per_s": "2.2e+12", "log10_rate_constant_per_s": {"rev-vdW-DF2": [-1.9, 0.7, 2.4], "r²SCAN+rVV10": [-1.6, 0.9, 2.6], "optB88-vdW": [-1.6, 0.9, 2.7], "RPBE": [-9.4, -5.6, -2.8], "range": [7.8, 6.5, 5.5], "range_without_RPBE": [0.3, 0.2, 0.3]}}, "backward": {"rev-vdW-DF2_zero_point_change_to_the_top_eV": -0.02, "rev-vdW-DF2_prefactor_over_the_top_at_300_°C_per_s": "2.9e+13", "log10_rate_constant_per_s": {"rev-vdW-DF2": [8.6, 9.5, 10.2], "r²SCAN+rVV10": [9.4, 10.2, 10.8], "optB88-vdW": [8.9, 9.7, 10.4], "RPBE": [9.8, 10.5, 11.0], "range": [1.2, 1.0, 0.8], "range_without_RPBE": [0.8, 0.7, 0.6]}}}, "in_rev-vdW-DF2": {"apart": {"W((CH3)3CN)*": "W to 5 Si and 2 W", "W*": "W to 5 Si and 2 W", "(CH3)3CN*": "N to 2 Si and 1 W"}, "along_the_path": {"before": {"eV_against_the_top_on_the_structures_mesh": 0.0, "parting_W1–C11_Å": 2.98, "bonded": "W to 5 Si and 2 W; N to 2 Si"}, "top": {"eV_against_the_top_on_the_structures_mesh": 0.0, "parting_W1–C11_Å": 3.12, "bonded": "W to 5 Si and 2 W; N to 2 Si"}, "after": {"eV_against_the_top_on_the_structures_mesh": 0.0, "parting_W1–C11_Å": 3.12, "bonded": "W to 5 Si and 2 W; N to 2 Si"}}, "at_the_top": {"bonds_to_the_slab_Å": {"W1–Si(s)": [2.43, 2.45, 2.47, 2.47, 2.49], "W1–W(s)": [3.22, 3.27], "N15–Si(s)": [1.76, 1.79]}, "own_bonds_Å": {"C2–C6": 1.54, "C6–C7": 1.54, "C6–C11": 1.54, "C6–N15": 1.48}, "bader_charge_e": -1.51, "bader_charges_e": {"W1": -0.04, "C2": 0.02, "C6": 0.38, "C7": 0.01, "C11": 0.0, "N15": -1.82}, "work_function_eV": {"clean": 4.63, "with_it": 4.02}, "d_band_centre_of_the_bonded_atoms_when_clean_eV": -0.31, "largest_move_of_a_slab_atom_Å": 0.32, "wavenumbers_cm-1": "47 64 94 122 145 150 165 223 238 270 304 336 380 388 445 501 652 772 878 893 923 982 999 1009 1156 1187 1204 1299 1341 1364 1400 1417 1425 1436 1444 1450 2669 2925 2931 2963 2992 3001 3006 3008 3012", "structure_Å": "W1 0.00 0.00 0.67; C2 3.44 3.24 2.79; H3 3.59 4.28 2.48; H4 4.19 2.62 2.28; H5 3.61 3.18 3.88; C6 2.02 2.78 2.44; C7 0.99 3.66 3.17; H8 -0.03 3.34 2.93; H9 1.14 3.60 4.26; H10 1.11 4.72 2.87; C11 1.81 1.32 2.86; H12 1.93 1.18 3.94; H13 2.51 0.64 2.34; H14 0.75 1.02 2.64; N15 1.76 2.90 0.99; Si(s) 0.07 0.11 -1.81; W(s) -0.70 2.57 -1.22; W(s) 2.56 -0.62 -1.17; Si(s) -1.53 -1.52 -0.53; Si(s) 1.54 1.63 -0.26; Si(s) -2.21 0.89 0.10; Si(s) 0.90 -2.23 0.13; Si(s) 1.06 4.20 0.03"}}, "run_times": ["a search for a fragment's poses with the learned potential PET-MAD (99 atoms): 631 s on 16 vCPUs (AMD EPYC).", "a search for a step's saddles with the learned potential PET-MAD (99 atoms): 1,659 s on 16 vCPUs (AMD EPYC).", "rev-vdW-DF2 search for a saddle and its ends in our DFT code, with the learned potential PET-MAD choosing the steps, 2 runs (99 atoms): 771 to 1,182 s each on 16 vCPUs (AMD EPYC, Intel Xeon).", "rev-vdW-DF2 relaxation of a slab in our DFT code (84 atoms): 26 s on 16 vCPUs (AMD EPYC).", "rev-vdW-DF2 single point on a slab in our DFT code, with a search for lower electronic states, 3 runs (84 to 99 atoms): 16 to 328 s each on 16 vCPUs (AMD EPYC).", "r²SCAN+rVV10 single point on a slab in our DFT code, with a search for lower electronic states, 2 runs (84 to 99 atoms): 82 to 132 s each on 16 vCPUs (AMD EPYC).", "optB88-vdW single point on a slab in our DFT code, with a search for lower electronic states, 2 runs (84 to 99 atoms): 29 to 90 s each on 16 vCPUs (AMD EPYC, Intel Xeon).", "RPBE single point on a slab in our DFT code, with a search for lower electronic states, 2 runs (84 to 99 atoms): 19 to 335 s each on 16 vCPUs (AMD EPYC, Intel Xeon).", "searches for saddles and their ends with a learned potential, and not DFT (99 atoms): 67 s on one shared H100.", "rev-vdW-DF2 force constants of an adsorbate by finite differences in our DFT code, 3 runs (99 atoms): 343 to 1,497 s each on 16 vCPUs (AMD EPYC, Intel Xeon)."]}